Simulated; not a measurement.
{"title": "Selective deposition: a molecule's loss from a full layer of BuSH [butanethiol] on amorphous TiO₂ with 4.1 OH per nm², by H₂ [hydrogen]", "notation": "A star marks what is bound to the surface. Where an atom or a bond is called the face's, it may be the layer's.", "scope": "Only a few sorts of loss were searched, and “the by-product” is whatever leaves the layer. No other isomer of what leaves was searched.", "series": [{"series": "Selective deposition: a molecule's loss from a layer of BuSH [butanethiol] on each surface, by H₂ [hydrogen]", "what_changes": "the surface"}, {"series": "Selective deposition: a molecule's loss from a layer of each inhibitor on amorphous TiO₂ with 4.1 OH per nm², by H₂ [hydrogen]", "what_changes": "the inhibitor"}, {"series": "Selective deposition: a molecule's loss from a layer of BuSH [butanethiol] on amorphous TiO₂ with 4.1 OH per nm², by each co-reactant", "what_changes": "the co-reactant"}], "method": {"slab": "The slab is a free film of fixed area, which a learned potential quenched from the melt and r²SCAN+rVV10 relaxed. Its lower part is held, and its back is bare. r²SCAN+rVV10 chose the places of three split water molecules on top, and found none of the potential's annealed forms lower. It carries a layer of C₄H₉S from BuSH, held by S–Ti bonds, in place of some of the face's OH (BuSH + OH* → C₄H₉S* + H₂O), with 4 in the cell, or 2.7 per nm². Learned potentials proposed that packing, and it's full by our own criterion. For each sort of loss up to three molecules were tried, from the half that the potential finds better held (or the nearest pairs, for a disulfide), and the easiest is given. A weaker one may go sooner, and the last ones later. For this record DFT relaxed all but the 47 held atoms of the slab's 165 (Ti₃₆C₁₆H₃₈S₄O₇₁), in a periodic cell of 13.00 by 13.00 Å at 120° (1.46 nm²) that is 32.5 Å high.", "dft": "Plane-wave PAW DFT, with a cutoff of 540 eV (around which the plane waves fade out), the Γ point alone, Gaussian smearing of 0.01 eV and a dipole correction. Each gas is one molecule in a box, at the same cutoff. Structures were converged on r²SCAN+rVV10's own forces, to 0.03 eV/Å unless a doubt says otherwise, by our optimiser, in which a learned potential only chooses the next point. Each energy is then a single point with a search for lower electronic states, magnetic ones included. The values in HSE06-D3(BJ), optB88-vdW, rev-vdW-DF2 and ωB97M-V are such single points on r²SCAN+rVV10's structures, and not those methods' own minima or saddles.", "search_for_poses": "The bound state is the lowest unreacted one that the searches for reactions met, so only places near the reacting sites were tried.", "search_for_reactions": "The sorts of reaction were chosen by rule, from the molecule's groups and the face's sites. Each was searched with the potential PET-MAD (PET-MAD-S 1.6, learned from r²SCAN without spin), with D3(BJ) added, from many docked starts at a few sites of each kind, by climbing from half-made bonds and by driving them. DFT followed the likeliest paths of the likeliest sorts, going by their tops and by how firmly their products are held. A product is its own path's, and a lower one may lie at another site. A saddle has a negative curvature in DFT, and was followed down on both sides. No barrier was searched for between the gas, the bound state and a path's own start. A lower path, or another reaction altogether, may exist.", "warnings": "The optimiser's points go through the program's interface for dynamics, which can warn of a trajectory's energy whenever the search jumps to an unrelated structure. A real change of electronic state at a given structure shows against its single point, and is then listed as a doubt.", "states": "All of these are r²SCAN+rVV10's, unless a key names another method. An atom's number is its place in the cell, and a bonded neighbour is any atom within about 1.3 times the sum of the covalent radii, which at a saddle can be a mere contact. Energies count from the surface before the step, with any arriving gas far away. An imaginary wavenumber is from DFT's curvature along a direction that the optimiser's model gave, so its size is a lower limit. A slab's gap and edges are those of the whole thin slab at its k-points, surface states and underside included, so they aren't the material's own. Where a molecule has no bound empty level, its LUMO is a state of its box. The dipole is the whole cell's, and is positive where its positive end is on top. Lists of vibrations hold the other atoms still, and so can give a smaller imaginary one. Positions are those of the molecule and the atoms that hold it, with the vacuum along +z."}, "known_errors": ["This method's transition states missed our check against measurements: r²SCAN+rVV10 put 18 of 19, mostly of small molecules on silicon and metals, lower against the gas than experiments do, and was off by 0.38 eV on average (76% of their mean size, or 3.7 decades in a rate at 250 °C), and rev-vdW-DF2 by 0.30 eV (59%). A second check judged r²SCAN+rVV10's mean errors by pass marks that we fixed beforehand. Its measurements are mostly of small molecules, and its desorptions mostly of weakly bound ones, near 200 K. The 55 free-energy barriers to desorption from metals were 22% off, mostly too high, which passes, but is no better than guessing one value for all (rev-vdW-DF2 was 30% off, mostly too low, and misses). Without Au and Ag r²SCAN+rVV10's error is 32%, which would miss. The 31 on bare oxides and graphite were 18% off, which passes (rev-vdW-DF2 was 29% off, and misses). The 20 prefactors of desorption were 1.5 decades off, mostly too high, which only just passes, but is no better than guessing one value for all. The 16 free-energy barriers to a first reaction on metals were 26% off, mostly too low, which misses (rev-vdW-DF2 was 26% off, mostly too low, and misses). The 14 free-energy barriers to a layer's decomposition on metals were 51% off, mostly too high, which misses, and is no better than guessing one value for all (rev-vdW-DF2 was 50% off, and misses). The worst was four times too high, in a perfect layer that left its fragments no free site, and 3 more layers gave no value. The 10 chances that a precursor reacts at a collision were 4.2 decades off, too high in 8, which misses, and is no better than guessing one value for all (rev-vdW-DF2 was 4.0 decades off, too high in 8, and misses). About half of those references are our estimates from the dose that saturates a face, whereas the calculation is for its best site. The 12 chances that H₂ or CH₄ reacts at a collision with a metal were 1.6 decades off, too high in 12, which passes (rev-vdW-DF2 was 1.0 decades off, too high in 10, and passes). The 43 full layers' densities were 27% off, which misses. On metals the outcome was right for 42 of 43 molecules that react on heating, and 18 of 27 that leave whole, which misses. Another 5 of its slowest cases hadn't ended. No rate was checked for a precursor of Mo, Ru or Hf, on a native oxide, or for any precursor on a layer.", "Outside the rates, energies are electronic ones, extrapolated to no smearing, with no zero-point, thermal or entropy terms and no spin–orbit coupling. They hold for this slab and coverage, and the slab's size wasn't varied for this case.", "The layer is one small, perfect patch, and its neighbours' rearranging adds noise to every energy. A molecule beside a gap, a step or an earlier loss may go much sooner. One that has made further bonds to the face or to its neighbours, which this layer leaves out, may go much later.", "These are calculated steps on ideal slabs, and no forecast of whether or where a film grows, even where the methods agree. A rule that we built on such steps called 22 of 50 published cases of selective deposition rightly (44%), where always saying “no selectivity” gets 25."], "doubts": ["Some of these results are doubtful; see the notes after them."], "binding": {"value": {"quantity": "adsorption energy, which is negative where it binds. With its sign turned it's the barrier to desorption, if none lies in the way of adsorption", "eV": {"r²SCAN+rVV10": -0.1, "HSE06-D3(BJ)": -0.12, "optB88-vdW": -0.16, "rev-vdW-DF2": -0.12, "ωB97M-V": -0.11}, "agreement": "The slab's 5 methods with dispersion agree on the sign, and span 0.06 eV, about a value near zero."}, "held_by": "no bond or hydrogen bond, going by distances", "shortest_distances_Å": {"its H to the face's Ti": 3.47}, "states": {"the surface alone": {"bonded_neighbours_Å": {"O38": "Ti67 1.79, Ti28 1.84", "Ti67": "O38 1.79, O74 1.86, O24 1.86, O91 2.49, S128 2.31"}, "bader_charges_e": {"O38": -1.11, "Ti67": 2.17}, "gap_eV": {"r²SCAN+rVV10": 1.58, "HSE06-D3(BJ)": 2.46}, "band_edges_from_the_vacuum_eV": {"r²SCAN+rVV10": {"highest_filled": -5.8, "lowest_empty": -4.22}, "HSE06-D3(BJ)": {"highest_filled": -6.28, "lowest_empty": -3.81}}, "dipole_e_Å": 0.6}, "the free molecule": {"bonded_neighbours_Å": {"H166": "H167 0.74"}, "bader_charges_e": {"H166": 0.0}, "homo_lumo_gap_eV": {"r²SCAN+rVV10": 10.91, "HSE06-D3(BJ)": 11.49}}, "the bound molecule": {"bonded_neighbours_Å": {"O38": "Ti67 1.79, Ti28 1.84", "Ti67": "O38 1.79, O74 1.85, O24 1.87, O91 2.45, S128 2.31", "H166": "H167 0.75"}, "bader_charges_e": {"O38": -1.11, "Ti67": 2.17, "H166": 0.02, "sum over the atoms from the gas": -0.01}, "gap_eV": {"r²SCAN+rVV10": 1.63, "HSE06-D3(BJ)": 2.51}, "dipole_e_Å": 0.59}}, "vibrations": {"method": "r²SCAN+rVV10, harmonic, with imaginary wavenumbers written as negative", "moving_atoms": "H2", "zero_point_energy_less_the_reactants_eV": 0.05, "wavenumbers_per_cm": [4358, 283, 224, 176, 139, 106]}, "positions_Å": "O24 6.80 7.96 15.67; Ti28 2.85 10.02 15.77; O38 4.15 8.88 16.41; Ti67 5.06 7.38 16.07; O74 4.28 6.83 14.48; O91 5.91 5.14 15.59; S128 4.42 6.10 17.89; H166 5.57 9.67 18.63; H167 6.04 9.36 19.12"}, "reactions": [{"sort": "the group's replacement by the co-reactant", "equation": "C₄H₉S* + H₂ → BuSH + H*", "reacting_bonds": {"where_the_path's_search_began": "at a Ti atom bonded to four O and one S, for the first molecule that was tried", "bonds_to_form": ["H167–S128", "H166–Ti67"], "bonds_to_break": ["H166–H167"], "bonds_free_to_break_or_stay": ["S128–Ti67"]}, "outcome": "One saddle was found on the path.", "values": [{"quantity": "barrier, from the bound molecule to the highest saddle", "eV": {"r²SCAN+rVV10": 0.95, "HSE06-D3(BJ)": 0.93, "optB88-vdW": 1.06, "rev-vdW-DF2": 1.01, "ωB97M-V": 0.98}, "agreement": "The slab's 5 methods with dispersion span 0.13 eV, or 14% of r²SCAN+rVV10's value."}, {"quantity": "energy of the highest saddle, from the reactants apart", "eV": {"r²SCAN+rVV10": 0.85, "HSE06-D3(BJ)": 0.81, "optB88-vdW": 0.91, "rev-vdW-DF2": 0.89, "ωB97M-V": 0.87}, "agreement": "The slab's 5 methods with dispersion agree on the sign, and span 0.10 eV, or 12% of r²SCAN+rVV10's value."}, {"quantity": "reaction energy with all the products on the surface, from the reactants apart", "eV": {"r²SCAN+rVV10": 0.73, "HSE06-D3(BJ)": 0.61, "optB88-vdW": 0.74, "rev-vdW-DF2": 0.76, "ωB97M-V": 0.5}, "agreement": "The slab's 5 methods with dispersion agree on the sign, and span 0.26 eV, or 36% of r²SCAN+rVV10's value."}, {"quantity": "reaction energy with the by-product in the gas, from the reactants apart", "eV": {"r²SCAN+rVV10": 1.77, "HSE06-D3(BJ)": 1.81, "optB88-vdW": 1.97, "rev-vdW-DF2": 1.71, "ωB97M-V": 1.62}, "agreement": "The slab's 5 methods with dispersion agree on the sign, and span 0.35 eV, or 20% of r²SCAN+rVV10's value."}, {"quantity": "desorption energy of the by-product, which includes the surface's relaxation afterwards, with no barrier searched for", "eV": {"r²SCAN+rVV10": 1.04, "HSE06-D3(BJ)": 1.21, "optB88-vdW": 1.23, "rev-vdW-DF2": 0.95, "ωB97M-V": 1.12}, "agreement": "The slab's 5 methods with dispersion agree on the sign, and span 0.28 eV, or 27% of r²SCAN+rVV10's value."}], "states": [{"state": "the path's start", "is": "a minimum", "energy_eV": -0.1, "lengths_Å": {"H167–S128": 3.84, "H166–Ti67": 3.47, "H166–H167": 0.75, "S128–Ti67": 2.31}, "bonded_neighbours_Å": {"Ti67": "O38 1.79, O74 1.85, O24 1.87, O91 2.45, S128 2.31", "S128": "C127 1.84, Ti67 2.31", "H166": "H167 0.75", "H167": "H166 0.75"}, "bader_charges_e": {"Ti67": 2.17, "S128": -0.5, "H166": 0.02, "H167": -0.02, "sum over the atoms from the gas": -0.01}, "gap_eV": {"r²SCAN+rVV10": 1.63, "HSE06-D3(BJ)": 2.51}, "dipole_e_Å": 0.59}, {"state": "the saddle", "is": "a saddle", "energy_eV": 0.85, "lengths_Å": {"H167–S128": 1.46, "H166–Ti67": 1.79, "H166–H167": 1.27, "S128–Ti67": 2.71}, "angles_deg": {"H166–H167–S128": 153, "Ti67–S128–H167": 51, "H167–H166–Ti67": 87, "S128–Ti67–H166": 69}, "imaginary_wavenumber_per_cm": 118, "bonded_neighbours_Å": {"Ti67": "O38 1.78, O24 1.85, O74 1.91, O91 2.43, H166 1.79, H167 2.13, S128 2.71", "S128": "H167 1.46, C127 1.83, Ti67 2.71", "H166": "Ti67 1.79", "H167": "S128 1.46, Ti67 2.13"}, "bader_charges_e": {"Ti67": 2.19, "S128": -0.28, "H166": -0.41, "H167": 0.15}, "gap_eV": {"r²SCAN+rVV10": 1.67, "HSE06-D3(BJ)": 2.56}, "dipole_e_Å": 0.67}, {"state": "the path's end", "is": "a minimum", "energy_eV": 0.73, "lengths_Å": {"H167–S128": 1.34, "H166–Ti67": 1.72, "H166–H167": 2.38, "S128–Ti67": 2.7}, "bonded_neighbours_Å": {"Ti67": "H166 1.72, O38 1.79, O24 1.85, O74 1.94, O91 2.51, S128 2.70", "S128": "H167 1.34, C127 1.82, Ti67 2.70", "H166": "Ti67 1.72", "H167": "S128 1.34"}, "bader_charges_e": {"Ti67": 2.16, "S128": -0.02, "H166": -0.45, "H167": 0.0}, "gap_eV": {"r²SCAN+rVV10": 1.72, "HSE06-D3(BJ)": 2.61}, "dipole_e_Å": 0.78}, {"state": "the surface after the step", "is": "a minimum", "lengths_Å": {"H166–Ti67": 1.71}, "bonded_neighbours_Å": {"Ti67": "H166 1.71, O38 1.80, O24 1.84, O74 1.86, O91 2.39", "H166": "Ti67 1.71"}, "bader_charges_e": {"Ti67": 2.17, "H166": -0.45}, "gap_eV": {"r²SCAN+rVV10": 1.62, "HSE06-D3(BJ)": 2.49}, "band_edges_from_the_vacuum_eV": {"r²SCAN+rVV10": {"highest_filled": -5.98, "lowest_empty": -4.36}, "HSE06-D3(BJ)": {"highest_filled": -6.43, "lowest_empty": -3.94}}, "dipole_e_Å": 0.48}, {"state": "the leaving gas", "is": "a molecule of C₄H₁₀S", "lengths_Å": {"H167–S128": 1.34}, "bonded_neighbours_Å": {"S128": "H167 1.34, C127 1.82", "H167": "S128 1.34"}, "bader_charges_e": {"S128": 0.0, "H167": -0.06}, "homo_lumo_gap_eV": {"r²SCAN+rVV10": 5.38, "HSE06-D3(BJ)": 5.77}}], "vibrations_at_its_top": {"method": "r²SCAN+rVV10, harmonic, with imaginary wavenumbers written as negative", "moving_atoms": "C4H11S", "zero_point_energy_less_the_reactants_eV": 0.09, "wavenumbers_per_cm": [3101, 3099, 3076, 3046, 3038, 3016, 3011, 2996, 2983, 1713, 1495, 1487, 1476, 1464, 1457, 1398, 1379, 1371, 1330, 1315, 1289, 1241, 1209, 1120, 1100, 1061, 1056, 1003, 963, 914, 878, 801, 742, 660, 543, 475, 383, 306, 254, 243, 147, 140, 113, 101, 76, 62, 50, -56]}, "positions_Å": {"the saddle": "O24 6.78 8.05 15.62; O38 4.13 8.80 16.54; Ti67 5.13 7.39 16.14; O74 4.40 6.89 14.45; O91 5.90 5.14 15.65; C124 -0.57 3.79 18.27; C125 0.44 4.75 17.66; C126 1.18 5.55 18.72; C127 2.24 6.49 18.15; S128 3.51 5.52 17.25; H129 -0.08 3.06 18.92; H130 -1.31 4.32 18.88; H131 -1.11 3.23 17.50; H132 -0.07 5.44 16.98; H133 1.15 4.18 17.05; H134 0.46 6.17 19.27; H135 1.65 4.87 19.44; H136 2.75 7.05 18.93; H137 1.80 7.20 17.45; H166 5.73 6.88 17.74; H167 4.72 6.12 17.81", "the surface after the step": "O24 6.84 7.99 15.66; O38 4.17 8.86 16.41; Ti67 5.15 7.39 16.05; O74 4.26 6.81 14.51; O91 5.87 5.15 15.62; H166 4.92 6.63 17.56"}}], "rates": {"about": "Rates are by transition-state theory, from each named method's energies on r²SCAN+rVV10's structures, with a value for each temperature. The spread is the range of the methods' logarithms. rev-vdW-DF2 and optB88-vdW are close kin, so their agreement shows little. Gases are ideal, with their translation, rigid rotation, symmetry number and spin. Calculated vibrations are r²SCAN+rVV10's harmonic ones, of the whole molecule and of the surface's light atoms that it engages. A small imaginary one counts as real, and any under 50 cm⁻¹ is raised to that. Every site is taken to cover 0.2 nm², to match the calculated one, to ignore its neighbours and to trap each molecule that strikes it while it's empty. Desorption follows from that by detailed balance. “At once” marks a constant over kT/h, about 10¹³ s⁻¹, where this theory fails and no spread is given. A reaction's rate is how fast an unreacted site is converted for good, if that were its only reaction. A layer's group that leaves as a molecule counts as lost only once it's in the gas. The rate includes the wait for a molecule, so it can't exceed the collisions, and methods that all reach that limit may still differ on the barrier. Tunnelling, other conformers and a weakly bound molecule's free gliding are left out, so the spread isn't the whole error. These are single steps on an ideal face, and not rates of growth.", "celsius": [150, 250, 350, 450], "gas_pressure_Pa": 10, "log10_collisions_with_a_site_per_second": [5.3, 5.2, 5.2, 5.1], "the_whole_molecule": {"vibrations": "calculated", "entropy_of_adsorption_J_per_mol_K_at_250_C_and_1_bar": -74, "desorption": {"log10_prefactor_per_second_at_250_C": 12.9, "arrhenius_activation_energy_eV_at_250_C": {"r²SCAN+rVV10": 0.01, "rev-vdW-DF2": 0.03, "optB88-vdW": 0.06, "HSE06-D3(BJ)": 0.03, "ωB97M-V": 0.02}, "log10_rate_constant_per_second": {"r²SCAN+rVV10": [12.8, 12.8, 12.8, 12.8], "rev-vdW-DF2": [12.5, 12.6, 12.6, 12.6], "optB88-vdW": [12.1, 12.3, 12.3, 12.4], "HSE06-D3(BJ)": [12.5, 12.6, 12.6, 12.6], "ωB97M-V": [12.7, 12.7, 12.7, 12.7], "spread": [0.7, 0.5, 0.5, 0.4]}}, "log10_share_of_sites_taken_if_it_did_not_react": {"r²SCAN+rVV10": [-7.5, -7.6, -7.6, -7.7], "rev-vdW-DF2": [-7.3, -7.4, -7.5, -7.5], "optB88-vdW": [-6.8, -7.0, -7.2, -7.2], "HSE06-D3(BJ)": [-7.2, -7.4, -7.4, -7.5], "ωB97M-V": [-7.4, -7.5, -7.6, -7.6], "spread": [0.7, 0.6, 0.4, 0.5]}}, "reactions": [{"equation": "C₄H₉S* + H₂ → BuSH + H*", "vibrations": "calculated", "over_its_transition_state_from_the_bound_molecule": {"log10_prefactor_per_second_at_250_C": 10.0, "arrhenius_activation_energy_eV_at_250_C": {"r²SCAN+rVV10": 0.89, "rev-vdW-DF2": 0.95, "optB88-vdW": 1.01, "HSE06-D3(BJ)": 0.87, "ωB97M-V": 0.92}, "log10_rate_constant_per_second": {"r²SCAN+rVV10": [-0.7, 1.4, 2.7, 3.7], "rev-vdW-DF2": [-1.3, 0.8, 2.3, 3.3], "optB88-vdW": [-2.0, 0.3, 1.8, 2.9], "HSE06-D3(BJ)": [-0.4, 1.6, 2.9, 3.9], "ωB97M-V": [-1.0, 1.1, 2.5, 3.5], "spread": [1.6, 1.3, 1.1, 1.0]}}, "log10_reverse_rate_constant_per_second": {"r²SCAN+rVV10": [11.6, 11.7, 11.8, 11.9], "rev-vdW-DF2": [11.5, 11.6, 11.7, 11.8], "optB88-vdW": [11.0, 11.3, 11.4, 11.6], "HSE06-D3(BJ)": [10.6, 10.9, 11.2, 11.3], "ωB97M-V": [8.6, 9.3, 9.8, 10.1], "spread": [3.0, 2.4, 2.0, 1.8]}, "desorption_of_its_by_product": {"log10_prefactor_per_second_at_250_C": 17.7, "arrhenius_activation_energy_eV_at_250_C": {"r²SCAN+rVV10": 0.93, "rev-vdW-DF2": 0.84, "optB88-vdW": 1.12, "HSE06-D3(BJ)": 1.09, "ωB97M-V": 1.01}, "log10_rate_constant_per_second": {"r²SCAN+rVV10": [6.7, 8.8, 10.2, 11.2], "rev-vdW-DF2": [7.7, 9.6, 10.9, 11.8], "optB88-vdW": [4.4, 7.0, 8.7, 9.9], "HSE06-D3(BJ)": [4.7, 7.2, 8.9, 10.1], "ωB97M-V": [5.7, 8.0, 9.6, 10.7], "spread": [3.3, 2.6, 2.2, 1.9]}}, "log10_chance_that_a_colliding_molecule_reacts_before_it_leaves": {"r²SCAN+rVV10": [-18.4, -14.3, -11.7, -9.8], "rev-vdW-DF2": [-17.6, -13.8, -11.2, -9.6], "optB88-vdW": [-20.7, -16.3, -13.3, -11.1], "HSE06-D3(BJ)": [-18.9, -14.7, -12.0, -10.0], "ωB97M-V": [-16.6, -12.9, -10.7, -9.3], "spread": [4.1, 3.4, 2.6, 1.8]}, "log10_rate_per_site_per_second": {"r²SCAN+rVV10": [-13.1, -9.1, -6.5, -4.7], "rev-vdW-DF2": [-12.4, -8.6, -6.1, -4.5], "optB88-vdW": [-15.5, -11.1, -8.1, -6.0], "HSE06-D3(BJ)": [-13.6, -9.5, -6.8, -4.9], "ωB97M-V": [-11.3, -7.7, -5.5, -4.2], "spread": [4.2, 3.4, 2.6, 1.8]}}]}, "notes_on_the_results": {"doubts": ["This is one patch of 1.5 nm² of one glass, whose sites differ from each other and from other patches'. It has a hollow about 5 Å deep. In r²SCAN+rVV10 its three water molecules gain 1.35, 1.05 and 0.44 eV in turn, so the last is too weakly bound to stay even in moist air, and the second would probably desorb in a hot, dry reactor.", "The layer is crowded, in that its weakest molecule gains 0.3 eV less than a lone one in r²SCAN+rVV10. Any one molecule's loss can relieve that, so a fast loss may only thin the layer."]}, "run_times": ["r²SCAN+rVV10 relaxation, with the learned potential PET-MAD choosing the steps, 6 runs (152 to 167 atoms): 97 to 140 s each on 16 vCPUs (AMD EPYC, Intel Xeon).", "r²SCAN+rVV10 single point, with a search for lower electronic states, 9 runs (152 to 167 atoms): 133 to 259 s each on 16 vCPUs (AMD EPYC, Intel Xeon).", "r²SCAN+rVV10 relaxation of a molecule in the DFT code, with the learned potential PET-MAD choosing the steps, 2 runs (2 to 15 atoms): 13 to 38 s each on 8 vCPUs (AMD EPYC).", "r²SCAN+rVV10 single point of a molecule in the DFT code, with a search for lower electronic states, 2 runs (2 to 15 atoms): 18 to 48 s each on 8 vCPUs (AMD EPYC).", "search for the step's paths with the learned potential PET-MAD and D3(BJ) (167 atoms): 6,158 s on 32 vCPUs (AMD EPYC).", "r²SCAN+rVV10 search for saddles and their ends in the DFT code, with the learned potential PET-MAD choosing the steps (167 atoms): 1,434 s on 16 vCPUs (AMD EPYC).", "anneals by molecular dynamics, and relaxations with a learned potential, and not DFT (152 atoms): 26 s on one shared H100.", "rev-vdW-DF2 single point of a molecule in the DFT code, with a search for lower electronic states, 2 runs (2 to 15 atoms): 10 to 32 s each on 8 vCPUs (AMD EPYC).", "optB88-vdW single point of a molecule in the DFT code, with a search for lower electronic states, 2 runs (2 to 15 atoms): 10 to 31 s each on 8 vCPUs (AMD EPYC).", "HSE06-D3(BJ) single point of a molecule in the DFT code, with a search for lower electronic states, 2 runs (2 to 15 atoms): 9 to 47 s each on 8 vCPUs (AMD EPYC).", "ωB97M-V single point of a molecule in the DFT code, with a search for lower electronic states, 2 runs (2 to 15 atoms): 25 to 106 s each on 8 vCPUs (AMD EPYC).", "rev-vdW-DF2 single point, with a search for lower electronic states (165 atoms): 102 s on 16 vCPUs (AMD EPYC).", "optB88-vdW single point, with a search for lower electronic states (165 atoms): 106 s on 16 vCPUs (AMD EPYC).", "HSE06-D3(BJ) single point, with a search for lower electronic states (165 atoms): 32 s on one H200.", "ωB97M-V single point, with a search for lower electronic states (165 atoms): 56 s on one H200.", "rev-vdW-DF2 single points on 4 structures in the DFT code, with a search for lower electronic states (167 atoms): 353 s on 16 vCPUs (AMD EPYC).", "optB88-vdW single points on 4 structures in the DFT code, with a search for lower electronic states (167 atoms): 399 s on 16 vCPUs (AMD EPYC).", "HSE06-D3(BJ) single points on 4 structures in the DFT code, with a search for lower electronic states (167 atoms): 111 s on one H200.", "ωB97M-V single points on 4 structures in the DFT code, with a search for lower electronic states (167 atoms): 244 s on one H100.", "r²SCAN+rVV10 force constants by finite differences in the DFT code, 7 runs (152 to 167 atoms): 101 to 2,095 s each on 16 vCPUs (AMD EPYC).", "r²SCAN+rVV10 force constants by finite differences in the DFT code, 2 runs (2 to 15 atoms): 25 to 698 s each on 8 vCPUs (AMD EPYC)."]}